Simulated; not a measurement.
{"formula": "C15H13Br2MnN3", "space_group": "P-1", "property": "electric field gradients and quadrupole couplings", "method": {"name": "r²SCAN+rVV10", "program": "dft", "known_error": "In our tests on 74 crystals, none a known magnet or with a U, 83 quadrupole couplings lay typically 10% from the measured ones, but small ones can be far off, and in four salts with nearly degenerate d orbitals Fe's Mössbauer splittings were mostly 1.6 to 3 times too large."}, "notes": ["The gradients are for atoms at rest. Vzz is the tensor's principal value of largest size. A coupling is the size of eQVzz/h, for the isotope's tabulated quadrupole moment Q (Stone, IAEA, INDC(NDS)-0833, 2021). A site's number counts its element's sites in the structure's order.", "The gradients are those of the magnetic state, whose order, uneven filling of the orbitals or slight distortion can give a site a gradient or an asymmetry that the structure's symmetry forbids. Where it makes a site's atoms differ, the largest is given. An NQR line leaves out the hyperfine field of that order, which would split it.", "Our tests had no ²H, and no ¹⁴N in a molecule. Where water or a CH₃, NH₃ or NH₄ group turns, a measured coupling is an average, and can be far smaller.", "The remaining notes are on the crystal's structure and ground state.", "Without a U, the gap in r²SCAN+rVV10 of a compound with moments on an open d shell can be several times too narrow.", "r²SCAN+rVV10 can choose the wrong magnetic order, or give one to a crystal that really has none."], "caution": "Some of these results are doubtful; see the notes after them.", "structure": {"cell": {"a": 8.802, "b": 9.824, "c": 9.744, "alpha": 103.35, "beta": 109.67, "gamma": 97.33}, "sites": [["N", "2i", 0.0209, 0.0049, 0.2181], ["N", "2i", 0.0211, 0.2905, 0.2805], ["N", "2i", 0.329, 0.2579, 0.4554], ["H", "2i", 0.0131, 0.0992, 0.7853], ["H", "2i", 0.0179, 0.6194, 0.6814], ["H", "2i", 0.0364, 0.406, 0.0605], ["H", "2i", 0.124, 0.0148, 0.1921], ["H", "2i", 0.2456, 0.1637, 0.0258], ["H", "2i", 0.2441, 0.6467, 0.905], ["H", "2i", 0.259, 0.7075, 0.3876], ["H", "2i", 0.2865, 0.4918, 0.0155], ["H", "2i", 0.267, 0.5931, 0.5923], ["H", "2i", 0.4782, 0.0796, 0.1862], ["H", "2i", 0.436, 0.5193, 0.8122], ["H", "2i", 0.48, 0.822, 0.1254], ["H", "2i", 0.4752, 0.1947, 0.6307], ["Mn", "2i", 0.0874, 0.1617, 0.4597], ["C", "2i", 0.1107, 0.9525, 0.8838], ["C", "2i", 0.1121, 0.8066, 0.8508], ["C", "2i", 0.1564, 0.3979, 0.1342], ["C", "2i", 0.1666, 0.3374, 0.2502], ["C", "2i", 0.2434, 0.0501, 0.0045], ["C", "2i", 0.2444, 0.76, 0.9375], ["C", "2i", 0.2992, 0.4477, 0.1096], ["C", "2i", 0.3218, 0.3227, 0.3447], ["C", "2i", 0.3741, 0.003, 0.0934], ["C", "2i", 0.375, 0.8577, 0.0596], ["C", "2i", 0.3751, 0.6977, 0.4659], ["C", "2i", 0.3796, 0.6353, 0.5788], ["C", "2i", 0.4521, 0.4385, 0.2022], ["C", "2i", 0.4668, 0.3759, 0.3213], ["C", "2i", 0.4756, 0.2488, 0.5455], ["Br", "2i", 0.0894, 0.3675, 0.6839], ["Br", "2i", 0.2197, 0.9787, 0.5897]], "relaxed_in": "r²SCAN+rVV10", "starting_structure": "a measured one from the Crystallography Open Database"}, "values": {"sites": {"N1": {"Vzz_1e21_V_per_m2": -7.93, "asymmetry": 0.29, "isotope": "14N", "quadrupole_coupling_size_MHz": 3.92, "highest_NQR_line_MHz": 3.22}, "N2": {"Vzz_1e21_V_per_m2": -9.21, "asymmetry": 0.26, "isotope": "14N", "quadrupole_coupling_size_MHz": 4.55, "highest_NQR_line_MHz": 3.71}, "N3": {"Vzz_1e21_V_per_m2": -7.13, "asymmetry": 0.05, "isotope": "14N", "quadrupole_coupling_size_MHz": 3.52, "highest_NQR_line_MHz": 2.69}, "H1": {"Vzz_1e21_V_per_m2": 3.45, "asymmetry": 0.13, "isotope": "2H", "quadrupole_coupling_size_MHz": 0.238, "highest_NQR_line_MHz": 0.186}, "H2": {"Vzz_1e21_V_per_m2": 3.19, "asymmetry": 0.15, "isotope": "2H", "quadrupole_coupling_size_MHz": 0.22, "highest_NQR_line_MHz": 0.173}, "H3": {"Vzz_1e21_V_per_m2": 2.87, "asymmetry": 0.07, "isotope": "2H", "quadrupole_coupling_size_MHz": 0.198, "highest_NQR_line_MHz": 0.152}, "H4": {"Vzz_1e21_V_per_m2": 3.43, "asymmetry": 0.13, "isotope": "2H", "quadrupole_coupling_size_MHz": 0.237, "highest_NQR_line_MHz": 0.186}, "H5": {"Vzz_1e21_V_per_m2": 2.86, "asymmetry": 0.08, "isotope": "2H", "quadrupole_coupling_size_MHz": 0.198, "highest_NQR_line_MHz": 0.152}, "H6": {"Vzz_1e21_V_per_m2": 2.85, "asymmetry": 0.07, "isotope": "2H", "quadrupole_coupling_size_MHz": 0.197, "highest_NQR_line_MHz": 0.151}, "H7": {"Vzz_1e21_V_per_m2": 2.82, "asymmetry": 0.06, "isotope": "2H", "quadrupole_coupling_size_MHz": 0.195, "highest_NQR_line_MHz": 0.149}, "H8": {"Vzz_1e21_V_per_m2": 2.92, "asymmetry": 0.07, "isotope": "2H", "quadrupole_coupling_size_MHz": 0.202, "highest_NQR_line_MHz": 0.155}, "H9": {"Vzz_1e21_V_per_m2": 2.78, "asymmetry": 0.04, "isotope": "2H", "quadrupole_coupling_size_MHz": 0.192, "highest_NQR_line_MHz": 0.146}, "H10": {"Vzz_1e21_V_per_m2": 2.85, "asymmetry": 0.06, "isotope": "2H", "quadrupole_coupling_size_MHz": 0.197, "highest_NQR_line_MHz": 0.151}, "H11": {"Vzz_1e21_V_per_m2": 2.79, "asymmetry": 0.07, "isotope": "2H", "quadrupole_coupling_size_MHz": 0.193, "highest_NQR_line_MHz": 0.148}, "H12": {"Vzz_1e21_V_per_m2": 2.87, "asymmetry": 0.05, "isotope": "2H", "quadrupole_coupling_size_MHz": 0.198, "highest_NQR_line_MHz": 0.151}, "H13": {"Vzz_1e21_V_per_m2": 2.78, "asymmetry": 0.07, "isotope": "2H", "quadrupole_coupling_size_MHz": 0.192, "highest_NQR_line_MHz": 0.147}, "Mn": {"Vzz_1e21_V_per_m2": 1.56, "asymmetry": 0.7, "isotope": "55Mn", "quadrupole_coupling_size_MHz": 12.4, "highest_NQR_line_MHz": 3.46}, "C1": {"Vzz_1e21_V_per_m2": -2.6, "asymmetry": 0.32}, "C2": {"Vzz_1e21_V_per_m2": -2.64, "asymmetry": 0.3}, "C3": {"Vzz_1e21_V_per_m2": 2.96, "asymmetry": 0.06}, "C4": {"Vzz_1e21_V_per_m2": -2.63, "asymmetry": 0.14}, "C5": {"Vzz_1e21_V_per_m2": 2.54, "asymmetry": 0.21}, "C6": {"Vzz_1e21_V_per_m2": 2.59, "asymmetry": 0.25}, "C7": {"Vzz_1e21_V_per_m2": 3.04, "asymmetry": 0.2}, "C8": {"Vzz_1e21_V_per_m2": -2.17, "asymmetry": 0.98}, "C9": {"Vzz_1e21_V_per_m2": 3.02, "asymmetry": 0.06}, "C10": {"Vzz_1e21_V_per_m2": 2.89, "asymmetry": 0.09}, "C11": {"Vzz_1e21_V_per_m2": 3.23, "asymmetry": 0.18}, "C12": {"Vzz_1e21_V_per_m2": 3.85, "asymmetry": 0.21}, "C13": {"Vzz_1e21_V_per_m2": 3.06, "asymmetry": 0.25}, "C14": {"Vzz_1e21_V_per_m2": 2.75, "asymmetry": 0.22}, "C15": {"Vzz_1e21_V_per_m2": 3.55, "asymmetry": 0.63}, "Br1": {"Vzz_1e21_V_per_m2": 11.6, "asymmetry": 0.51, "Vzz_axis": "towards a neighbouring Mn", "isotope": "79Br", "quadrupole_coupling_size_MHz": 86.4, "highest_NQR_line_MHz": 45.1}, "Br2": {"Vzz_1e21_V_per_m2": -12.6, "asymmetry": 0.2, "Vzz_axis": "at 90° to its shortest bond (to Mn)", "isotope": "79Br", "quadrupole_coupling_size_MHz": 93.7, "highest_NQR_line_MHz": 47.2}}}, "ground_state": {"method": "r²SCAN+rVV10", "program": "dft", "energy_above_hull_meV_per_atom": 176, "magnetic_order": "antiferromagnetic"}, "notes_on_the_results": {"notes": ["By Löwdin's projections, Br1's p orbital along the axis of Vzz holds 1.83 electrons, and the two across it 1.93 each on average; Br2's p orbital along the axis of Vzz holds 1.95 electrons, and the two across it 1.85 each on average. These counts move charge from anions to cations, so they compare only between sites with like neighbours, and to about 0.03 electron. In our tests an imbalance of under 0.2 electron followed the gradient poorly.", "Where the asymmetry is near 1, Vzz's sign and axis say little."]}, "run_times": {"this_property": ["r²SCAN+rVV10 single point with electric field gradients (68 atoms, 60 k-points, spin-polarised): 2.2 min on 16 vCPUs (AMD EPYC).", "r²SCAN+rVV10 single point (68 atoms, 60 k-points, spin-polarised): 5.6 min on 16 vCPUs (Intel Xeon).", "Together these used 2.1 vCPU-hours."]}}